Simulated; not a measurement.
{"formula": "LuNi4P2", "space_group": "P4_2/mnm", "property": "relaxed structure and formation energy", "method": {"name": "r²SCAN", "program": "dft", "known_error": "On compounds other than oxides and halides in our tests, it missed measured formation enthalpies by 0.06 eV per atom and volumes by 1.6% on average. Its competing phases and elements may have used any of our builds. Put on one zero, their energies agreed within 0.13 meV per atom in nine of ten, but about one magnetic run in fifty ended in another state."}, "notes": ["A learned potential took the relaxation's first steps, and DFT finished it. No distortion of lower symmetry was looked for, except any that an order of spins or orbitals brings, so the crystal may be unstable against one.", "The hull is built from a list of measured and predicted phases of these elements, in the same method. Most of those were relaxed by a learned potential and then loosely by DFT, which in a few left the potential's cell as it was.", "In our tests the cohesive energies of 22 transition metals missed by 0.4 eV per atom on average, and a compound carries its elements' errors in proportion.", "The states at the Fermi level are averaged over about 0.1 eV.", "The formation energy is relative to hcp Lu (ferromagnetic in r²SCAN, unlike the real metal; the moments lower that metal by about 25 meV per Lu atom), ferromagnetic fcc Ni and black P (measured enthalpies usually start from red P or else from white P, which lies higher).", "Our list of phases has no other structure of this formula, so none was compared."], "values": {"formation_energy_eV_per_atom": -0.862, "energy_above_hull_meV_per_atom": 0, "cohesive_energy_eV_per_atom": 5.11, "band_gap_eV": 0.0, "states_at_fermi_level_per_eV_per_atom": 0.66, "unenhanced_sommerfeld_coefficient_mJ_per_K2_per_mol_of_atoms": 1.55, "density_g_per_cm3": 9.04, "volume_Å3_per_atom": 12.38, "magnetic_order": "none", "dimensions_of_bonding": 3, "is_polar": false, "nearest_neighbours_Å": {"Ni–P": 2.27, "Lu–P": 2.76}, "neighbours": {"Lu": "6 P (2 at 2.76 and 4 at 2.81 Å), 12 Ni (8 at 2.99 and 4 at 3.14 Å) and 2 Lu at 3.55 Å [LuP₆ octahedron, angles 78 to 102°]", "Ni": "3 P (1 at 2.27 and 2 at 2.28 Å), 6 Ni (1 at 2.49, 4 at 2.55 and 1 at 2.59 Å) and 3 Lu (2 at 2.99 and 1 at 3.14 Å)", "P": "6 Ni (2 at 2.27 and 4 at 2.28 Å) and 3 Lu (1 at 2.76 and 2 at 2.81 Å)"}, "lowest_mixture_of_other_formulas": [{"formula": "Lu2Ni7P4", "space_group": "Pmn2_1", "share_of_atoms": 0.929, "formation_energy_eV_per_atom": -0.917, "structure_is_by_analogy": true}, {"formula": "Ni", "share_of_atoms": 0.071}], "energy_above_that_mixture_meV_per_atom": -10}, "measured": ["The measured Debye temperature is 420 K, from the low-temperature heat capacity, on a polycrystal (Kliemt, thesis, 2018).", "The measured Sommerfeld coefficient is 15.6 mJ/K² per mole of formula units, below 10 K, from the heat capacity, on a polycrystal (Kliemt, thesis, 2018).", "Measured: Sommerfeld coefficient 2.23 mJ/(K² mol of atoms) (below 10 K, from the heat capacity, on a polycrystal)."], "structure": {"cell": {"a": 6.993, "c": 3.545}, "sites": [["Lu", "2a", 0, 0, 0], ["Ni", "8i", 0.1656, 0.5829, 0], ["P", "4f", 0.2795, 0.2795, 0]], "relaxed_in": "r²SCAN", "before_relaxation": {"source": "a calculated one from the Materials Project", "space_group": "P4_2/mnm", "cell": {"a": 7.011, "c": 3.58}, "sites": [["Lu", "2a", 0, 0, 0], ["Ni", "8i", 0.1643, 0.5849, 0], ["P", "4f", 0.2806, 0.2806, 0]]}}, "notes_on_the_results": {"notes": ["Through its 6 P, Lu shares edges with 2 Lu and 12 Ni, and corners with 8 Lu (Lu–P–Lu 141°) and 12 Ni. Through its 3 P, Ni shares edges with 3 Lu and 1 Ni, and corners with 3 Lu and 13 Ni (Ni–P–Ni 68 to 144°).", "The relaxed crystal is itself among the listed phases, one from the Materials Project, and the Materials Project or the COD lists a sample in its space group.", "No lower state came from starting with parallel or opposed spins."]}, "run_times": {"relaxation_and_ground_state": ["r²SCAN single point, 11 runs (14 atoms): from 13 s (180 k-points, light settings) to 60 s (180 k-points, spin-polarised, light settings) on 4 vCPUs (AMD EPYC), summing to 5.3 min.", "r²SCAN relaxation (14 atoms, 216 k-points, 5 steps): 14 s on 16 vCPUs (AMD EPYC).", "r²SCAN single point with band energies (14 atoms, 252 k-points, bands at 148 k-points): 14 s on 16 vCPUs (AMD EPYC).", "Together these used 29 vCPU-minutes."]}}